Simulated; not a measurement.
{"formula": "Y6Ni2Bi", "space_group": "Immm", "property": "orbital make-up of the electronic states", "method": {"name": "r²SCAN, with Löwdin's projections of the states", "program": "our DFT code", "known_error": "In our tests on 61 crystals, our DFT code and VASP agreed within 0.05 eV on a centre and 1 point on a share nine times in ten, but another choice of orbitals often changes a share by 10 to 60% of itself, and typically moves a centre by 0.1 eV, or by 0.3 for an early metal's d and 0.7 for a metal's p."}, "notes": ["Our DFT code projects the states on free atoms' orbitals, made orthogonal by Löwdin's method, and our own script averages over energy, so counts and shares are approximate.", "A shell's centre is the mean energy of the middle 80% of its filled states, over all its element's atoms, and its marks are the means around their 10% and 90% points. Its count includes its share of the bonds, so a formally empty shell has one too.", "Energies are from the Fermi level, and states are counted down to −12 eV, or −17 for Y 4d, Bi 6s and Bi 6p. A shell may have gaps between its marks, so its centre is a mean and needn't be a level. Weight in a distant band can pull a mark far out, and the centre too.", "Densities of states are of both spins, and are converged to about 5%, except beside narrow peaks and in dips. Those at the Fermi level are averaged over about 0.1 eV, so beside a steep edge they take in its tail.", "The rest of the states lies in shells that aren't named, such as most elements' outer s, or in no orbital, as between the atoms. Most metals' empty p shells aren't projected on, so their neighbours' counts and shares take in part of that weight.", "The d shell of Y is wide enough to take in part of the neighbours' states, so its weight in the filled states and at the Fermi level can be too high.", "These states are calculated without spin–orbit coupling, which would split Bi 6p."], "structure": {"cell": {"a": 9.374, "b": 9.989, "c": 10.176}, "sites": [["Y", "8l", 0, 0.2868, 0.2208], ["Y", "8m", 0.1908, 0, 0.1739], ["Y", "8n", 0.3002, 0.3203, 0], ["Ni", "4g", 0, 0.1353, 0], ["Ni", "4i", 0, 0, 0.3747], ["Bi", "2b", 0, 0.5, 0.5], ["Bi", "2d", 0.5, 0, 0.5]], "relaxed_in": "r²SCAN", "starting_structure": "a calculated one from the Alexandria database"}, "values": {"filled_shells": {"Y 4d": {"electrons_per_atom": 2.1, "centre_eV": -1.57, "lower_mark_eV": -3.5, "upper_mark_eV": -0.2}, "Ni 3d": {"electrons_per_atom": 8.9, "centre_eV": -2.01, "lower_mark_eV": -2.6, "upper_mark_eV": -1.2}, "Bi 6s": {"electrons_per_atom": 1.6, "centre_eV": -11.51, "lower_mark_eV": -11.6, "upper_mark_eV": -10.0}, "Bi 6p": {"electrons_per_atom": 3.8, "centre_eV": -3.17, "lower_mark_eV": -4.2, "upper_mark_eV": -1.5}}, "states_at_the_fermi_level_per_eV_per_atom": 0.85, "mean_states_per_eV_per_atom_in_ranges_from_the_fermi_level": {"−1.5 to 0 eV": 0.81, "−0.3 to 0 eV": 0.93, "0 to 0.3 eV": 0.74, "0 to 1.5 eV": 1.19}, "shares_at_the_fermi_level_percent": {"Y 4d": 71, "Ni 3d": 10, "Bi 6p": 3, "Bi 6s": 1, "the rest": 17}, "states_at_the_fermi_level_per_eV_per_atom_of_its_element": {"Y 4d": 0.9, "Ni 3d": 0.37, "Bi 6s": 0.045, "Bi 6p": 0.21}}, "ground_state": {"method": "r²SCAN", "program": "our DFT code", "energy_above_hull_meV_per_atom": 58, "magnetic_order": "none"}, "notes_on_the_results": {"notes": ["Within 1.5 eV of the Fermi level the density of states, per eV and atom and averaged over about 0.1 eV, is highest (1.86) at +1.00 eV. It stays above half of that from +0.38 to +1.48 eV. Within 1.5 eV of the Fermi level it is lowest (0.55) at −0.75 eV."]}, "run_times": {"this_property": ["Our DFT code, r²SCAN single point with density of states (18 atoms, 5×5×5 k-mesh, 10×10×10 k-mesh for the density of states): 2.4 min on 16 vCPUs (Intel Xeon)."]}}